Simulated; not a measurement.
{"formula": "NaBH4", "space_group": "Pnma", "property": "lattice thermal conductivity", "of": {"temperature_K": 600}, "method": {"name": "the phonons' Boltzmann equation with three-phonon, four-phonon and isotope scattering, and wave-like tunnelling between branches, on forces from r²SCAN", "program": "The DFT code, phono3py 4.13 and FourPhonon 1.3, with our own scripts for the force constants", "known_error": "In our tests near 300 K, some in PBEsol, crystals that were too anharmonic for this method or had imaginary modes came out at 0.3 to 4 times the measured value."}, "notes": ["The crystal is taken as perfectly ordered, and any mixing of its elements on one kind of site, as in a solid solution, would usually lower the conductivity, and greatly if their masses differ widely.", "Wavevectors q are in the reciprocal axes of the conventional cell.", "The remaining notes are on the crystal's structure and ground state.", "The gap in r²SCAN is typically 20 to 30% too narrow, by our tests."], "caution": "Some of these results are doubtful; see the notes after them.", "structure": {"cell": {"a": 8.22, "b": 4.326, "c": 6.006}, "sites": [["Na", "4c", 0.1329, 0.25, 0.237], ["B", "4c", 0.1082, 0.25, 0.735], ["H", "4c", 0.2244, 0.25, 0.6093], ["H", "4c", 0.4818, 0.25, 0.8713], ["H", "8d", 0.1148, 0.021, 0.8528]], "relaxed_in": "r²SCAN", "starting_structure": "a calculated one from the Materials Project"}, "values": {"conductivity_W_per_m_K": null}, "ground_state": {"method": "r²SCAN", "program": "dft", "energy_above_hull_meV_per_atom": 0, "magnetic_order": "none"}, "notes_on_the_results": {"notes": ["The conductivity isn't settled, since at 600 K the calculated widths of its phonons are on average 70.2% of their frequencies, counting none as over 100%, and we trust this perturbation theory only up to 8%. Without four-phonon scattering, whose calculated rates are unsure once they are so high, the mean width would be 22.9%. The fitted force constants give no imaginary phonon.", "The solution itself came to 2.45 W/(m K), as a mean over directions. That and the figures below may be far off, and count as no values. In our tests, crystals that were too anharmonic mostly came out at 0.4 to 0.9 times their measured conductivities, but CuI at 4 times. The force constants were fitted to the forces in 58 randomly displaced supercells, with Born charges found by perturbation theory with r²SCAN.", "By direction, the solution came to 2.45 W/(m K) in the plane of a and b, and 2.45 along c.", "The heat capacity is 3.04 MJ/(m³ K). In displacements as large as classical thermal motion's, the cubic forces are 27% of the harmonic ones. The strongest bonds set that figure, which says little of a loosely held atom. Over all the modes, most of which carry little heat, the phonons' widths are on average 70.2% of their frequencies, and would be 22.9% without four-phonon scattering. Four-phonon collisions make 56% of the scattering of those that carry the heat.", "Half of the heat is carried by phonons below 58 cm⁻¹, and nine tenths below 144, in a spectrum that reaches 2467 and whose widest gap runs from 1292 to 2382. Half is carried by free paths of over 1.1 nm, in modes that hold 0.47% of the heat capacity. Half is carried by phonons that are faster than 2.9 km/s, and half by those that live longer than 0.31 ps. These medians follow whichever modes still carry the heat, so more scattering can raise them.", "By frequency, 40% of the heat is carried below 50 cm⁻¹, and from there, in steps of 25 cm⁻¹, the shares are 25, 14, 8, 5, 2, 1 and 1%, with 5% above 225. By branch, counted from the lowest at each wavevector, the first 6 carry 19, 36, 18, 4, 3 and 2%, and the other 66 together 18%.", "These are the 8 modes with the largest shares of the heat on this mesh of 225 wavevectors, each with its number of equivalent wavevectors, its frequency, speed and lifetime, and their joint share: branch 2 at q = (1/5, 0, 0), ×2, 27 cm⁻¹, 3.2 km/s, 4.3 ps, 8.4%; branch 2 at q = (0, 1/9, 0), ×2, 30 cm⁻¹, 3.5 km/s, 2.4 ps, 5.7%; branch 3 at q = (1/5, 0, 0), ×2, 41 cm⁻¹, 4.8 km/s, 1.2 ps, 5.0%; branch 2 at q = (1/5, 1/9, 0), ×4, 38 cm⁻¹, 2.9 km/s, 1.3 ps, 4.1%; branch 2 at q = (1/5, 1/9, 1/5), ×8, 53 cm⁻¹, 3.0 km/s, 0.54 ps, 3.5%; branch 1 at q = (1/5, 1/9, 0), ×4, 38 cm⁻¹, 2.9 km/s, 1.1 ps, 3.4%; branch 3 at q = (0, 1/9, 0), ×2, 51 cm⁻¹, 5.5 km/s, 0.48 ps, 3.0%; branch 1 at q = (0, 0, 1/5), ×2, 35 cm⁻¹, 2.9 km/s, 1.0 ps, 2.4%. The modes nearest Γ also stand for the longer waves that the mesh misses, so their shares, and those of the lowest frequencies, depend on the mesh. The four-phonon rates are sampled at random, so the lifetime and share of a mode that is scattered mostly that way can be far off.", "It would be 10% higher without four-phonon scattering, the same with one isotope of each element, and the same by relaxation times. Tunnelling between modes gives 94% of it, or 2.3 W/(m K), which is left out of the shares of the heat above. In grains of 100 nm, whose walls scatter every phonon, it is 2.45 W/(m K), or 100% as much. That includes 2.3 W/(m K) of tunnelling, which was calculated again with the walls' scattering added to the modes' widths. Of the heat in those grains, tunnelling aside, half is carried below 60 cm⁻¹ and nine tenths below 147, and the lowest three branches carry 72%. Tunnelling isn't calculated again for the mean values without four-phonon scattering and with one isotope of each element, but is held at 2.3 W/(m K).", "By the fitted force constants, the lowest optical mode at Γ is 79 cm⁻¹, with 84% of its kinetic energy on Na and 11% on B; and the lowest mode of the waves that double the cell, at q = (1/2, 0, 0), is 61 cm⁻¹, moving the atoms mostly along c, with 73% of its kinetic energy on Na and 20% on B. A mode can be low because its atoms are heavy, so these shares needn't show which atom is held most loosely.", "At 600 K its phonons are strongly damped. Heat then also shifts their frequencies, which is left out, and can change the value by a third or more. The widths and the four-phonon share may be too high, and the conductivity too low, since the crystal has stiff bonds, with phonons up to 2467 cm⁻¹, and where such bonds swing, as in a molecular ion, this method can overstate four-phonon scattering. Hydrogen's zero-point motion is large, and its effect on the force constants is left out. In our test, r²SCAN gave LiH 1.5 times its measured conductivity, and NaH 3 times a pressed pellet's.", "A separate calculation of its harmonic spectrum, by frozen waves, found no imaginary mode at its own wavevectors."]}, "run_times": {"this_property": ["Drawing of randomly displaced supercells: 3 s on 4 vCPUs (AMD EPYC).", "r²SCAN single point, 62 runs: from 6 s (72 atoms, 12 k-points) to 20 s (96 atoms, 12 k-points) on 16 vCPUs (Intel Xeon), summing to 12 min.", "r²SCAN DFPT permittivity and Born charges with their ground state (24 atoms, 54 k-points, further k-points of its own for the field's response): 11 s on 16 vCPUs (Intel Xeon).", "phono3py and FourPhonon, phonon Boltzmann transport with three-phonon scattering and randomly sampled four-phonon processes, after a fit of force constants to given forces (24 atoms, 225 three-phonon q-points): 5.8 min on 16 vCPUs (AMD EPYC).", "Together these used 4.9 vCPU-hours."]}}